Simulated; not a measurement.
{"formula": "Mg3RhIr2In3", "space_group": "P-62m", "property": "Bader charges", "method": {"name": "r²SCAN, with Bader's analysis of the density", "program": "our DFT code", "known_error": "In our tests on over 100 crystals, our DFT code's and VASP's mean charges of an element differed by 0.01 e in the median, and by about 0.3 e at most, in perchlorates, where our DFT code's match a calculation with all the electrons."}, "notes": ["A Bader charge is not an oxidation state: in a salt it's usually smaller, and in an alloy it also counts how the atoms share the space.", "Our own script averages the atoms' charges, and gives any maximum of the density on a bond between two like atoms of a non-metal or metalloid to those atoms.", "Electrons between the atoms, as in an electride, count as an atom's unless the density has a maximum there.", "The values leave out spin–orbit coupling."], "structure": {"cell": {"a": 7.661, "c": 3.139}, "sites": [["Mg", "3f", 0.3855, 0, 0], ["Rh", "1a", 0, 0, 0], ["Ir", "2d", "1/3", "2/3", 0.5], ["In", "3g", 0.7122, 0, 0.5]], "relaxed_in": "r²SCAN", "starting_structure": "a calculated one from the Alexandria database"}, "values": {"mean_charges_e": {"Mg": 1.6, "Rh": -1.24, "Ir": -1.99, "In": 0.14}, "mean_basin_volumes_Å3": {"Mg": 5.8, "Rh": 22.5, "Ir": 29.5, "In": 20.2}}, "ground_state": {"method": "r²SCAN", "program": "our DFT code", "energy_above_hull_meV_per_atom": 81, "magnetic_order": "none"}, "run_times": {"this_property": ["Our DFT code, r²SCAN single point with Bader charges (9 atoms, 784 k-points): 48 s on 4 vCPUs (Intel Xeon)."]}}